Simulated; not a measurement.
{"formula": "Ni3PtSi4", "space_group": "P2_1/m", "property": "pair of antisites", "of": {"defect": "Ni and Pt on each other's sites", "charge": 0}, "method": {"name": "r²SCAN supercell, relaxed in a fixed cell", "program": "dft", "known_error": "It wasn't checked against measurement; in seven tests a larger cell changed it by up to 0.34 eV, and may change it by more where the two atoms aren't neighbours or leave their sites."}, "notes": ["Two nearby atoms of unlike elements, from among Ni, Pt and Si, were exchanged in a supercell of 96 atoms that repeats every 10.4 Å, and all atoms were relaxed in the fixed cell.", "An element's sites are numbered in the order in which the structure lists them.", "The values leave out spin–orbit coupling."], "structure": {"cell": {"a": 5.217, "b": 3.423, "c": 11.401, "beta": 90.28}, "sites": [["Ni", "2e", 0.0028, 0.25, 0.3506], ["Ni", "2e", 0.5063, 0.25, 0.9011], ["Ni", "2e", 0.5065, 0.25, 0.4096], ["Pt", "2e", 0.0048, 0.25, 0.8423], ["Si", "2e", 0.1781, 0.25, 0.5401], ["Si", "2e", 0.2009, 0.25, 0.0415], ["Si", "2e", 0.6632, 0.25, 0.219], ["Si", "2e", 0.676, 0.25, 0.6957]], "relaxed_in": "r²SCAN", "starting_structure": "an ordered model of a disordered alloy, made by putting other elements into a structure from the Materials Project or the Crystallography Open Database and relaxing it with the learned potential PET-OMat"}, "values": {"energy_to_exchange_two_nearby_atoms_eV": 0.08}, "ground_state": {"method": "r²SCAN", "program": "dft", "energy_above_hull_meV_per_atom": 6, "magnetic_order": "none"}, "notes_on_the_results": {"notes": ["The cheapest pair is Ni1–Pt (2.79 Å), whose exchange takes 0.08 eV.", "The mean distance to the atoms that were nearest to each site goes from 2.37 to 2.45 Å with Pt on Ni1's site (6 Si, which end at 2.38 to 2.55 Å) and from 2.46 to 2.38 Å with Ni on Pt's site (6 Si, which end at 2.31 to 2.53 Å).", "A learned potential (PET-OMat) gave DFT its first guesses, and found no other low minimum by pushing the atoms around this pair, leaving aside any in which it goes back. Also relaxed: Ni3–Pt (4.27 Å), 0.02 eV higher; Ni3–Pt (4.21 Å), 0.03 eV higher; Ni2–Pt (2.69 Å), 0.10 eV higher. Further pairs were relaxed only with that potential, which puts Ni1–Si3 (2.32 Å), Ni3–Si1 (2.27 Å), Pt–Si4 (2.39 Å) and 17 more higher, though it can misrank them."]}, "run_times": {"this_property": ["The learned potential PET-OMat, relaxations of a supercell with an antisite pair (96 atoms, 24 defect positions): 46 s on 16 vCPUs (AMD EPYC).", "r²SCAN relaxation in a fixed cell, 5 runs (96 atoms, 3×3×3 k-mesh, 4 steps): 3.0 to 3.8 min each on 16 vCPUs (AMD EPYC), summing to 17 min.", "r²SCAN single point, 13 runs: from 24 s (16 atoms, 720 k-points) to 8.5 min (96 atoms, 120 k-points) on 16 vCPUs (AMD EPYC), summing to 68 min.", "r²SCAN single point (16 atoms, 162 k-points): 18 s on 4 vCPUs (AMD EPYC).", "Together these used 23 vCPU-hours.", "Its runs, timed or not, include those on the perfect crystal."]}}